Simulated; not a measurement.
{"formula": "Lu4Zr3O12", "space_group": "P1", "property": "spin–orbit splittings at the band edges", "method": {"name": "r²SCAN with spin–orbit coupling", "program": "dft", "known_error": "In our tests on 11 semiconductors with no atom heavier than tellurium, r²SCAN's split-off energies were typically 5% under the measured ones (in Carrier and Wei, arXiv:cond-mat/0403409), while its gaps are usually too narrow, and its spin splittings have had only one test against measurement (Sakano et al., arXiv:1205.3005)."}, "notes": ["The bands, and so the gap, were made self-consistent with spin–orbit coupling, with no atom moved.", "r²SCAN puts lutetium's filled 4f level too high, so it may form the valence top here or mix into it, where a real crystal's doesn't.", "Coordinates of k are in the reciprocal axes of the conventional cell.", "The remaining notes are on the crystal's structure and ground state.", "The gap in r²SCAN is typically 20 to 30% too narrow, by our tests."], "structure": {"cell": {"a": 6.299, "b": 6.316, "c": 6.322, "alpha": 99.11, "beta": 99.59, "gamma": 99.36}, "sites": [["Lu", "1a", 0, 0, 0], ["Lu", "1a", 0.0888, 0.5498, 0.2497], ["Lu", "1a", 0.5333, 0.296, 0.175], ["Lu", "1a", 0.7013, 0.8251, 0.469], ["Zr", "1a", 0.2505, 0.079, 0.5486], ["Zr", "1a", 0.3923, 0.6915, 0.8606], ["Zr", "1a", 0.7807, 0.3842, 0.7215], ["O", "1a", 0.0733, 0.5953, 0.9025], ["O", "1a", 0.2138, 0.256, 0.2941], ["O", "1a", 0.3155, 0.7617, 0.5439], ["O", "1a", 0.3357, 0.0068, 0.9358], ["O", "1a", 0.4482, 0.3697, 0.7641], ["O", "1a", 0.4697, 0.6304, 0.1751], ["O", "1a", 0.5707, 0.121, 0.4586], ["O", "1a", 0.7136, 0.7542, 0.8035], ["O", "1a", 0.817, 0.5025, 0.442], ["O", "1a", 0.8163, 0.2732, 0.0268], ["O", "1a", 0.9743, 0.125, 0.6781], ["O", "1a", 0.9806, 0.8698, 0.2945]], "relaxed_in": "r²SCAN", "starting_structure": "a guess, made by putting other elements into another crystal's structure, and relaxing or resizing it with learned potentials"}, "values": {"r²SCAN_gap_without_the_coupling_eV": 4.68, "r²SCAN_gap_with_the_coupling_eV": 4.53, "valence_top_at": "near k = (0.1, 0.25, 0.38)", "conduction_bottom_at": "near k = (−0.52, 0.46, 0.47)", "valence_spin_splitting_meV": 34, "conduction_spin_splitting_meV": 4, "conduction_spin_splitting_coefficient_α_eV_Å": "under 0.05"}, "ground_state": {"method": "r²SCAN", "program": "dft", "energy_above_hull_meV_per_atom": 0, "magnetic_order": "none"}, "notes_on_the_results": {"notes": ["Without the coupling, neither edge is a threefold level that lies clear of the other bands, so no split-off energy is given.", "Spins at the valence edge: the band's two branches lie 34 meV apart, with their spins roughly along [3 2 −1]. The edge is a valley away from the k-points at which time reversal makes them meet, so it has no Rashba coefficient. Of such points the band comes nearest to the edge at Γ, 17 meV lower, near which its branches part by 2αk, with α of 0.23 eV Å roughly along [3 3 −2], 0.12 roughly along [2 −3 −1], and next to nothing at right angles to both.", "Spins at the conduction edge: the band's two branches lie 4.4 meV apart. The edge lies 0.067 Å⁻¹ from the zone-boundary point k = (−0.5, 0.5, 0.5), where time reversal makes them meet, and 1.2 meV lower than the band there. Near that point they have no splitting that is linear in k, or one with a coefficient under 0.05 eV Å."]}, "run_times": {"this_property": ["r²SCAN+SOC single point with band energies (19 atoms, 48 k-points, with a search for the band edges): 15 min on 16 vCPUs (AMD EPYC)."]}}